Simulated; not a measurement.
{"material": "amorphous SiO₂/largely crystalline HfO₂ with an oxide layer of 75% W and 25% Ce", "family": "dipole layers between amorphous silica and largely crystalline hafnia", "design": {"dopant": "W", "codopant": "Ce", "share": 25}, "added_cations_1e14_per_cm2": {"Ce": 1.81, "W": 5.44}, "method": "Learned potentials made this structure. NEP89 quenched the two films, and PET-MAD relaxed them, and then, with every mass set to 25 u, melted the middle of the stack at 5000 K, held it at 3200 K for 4.5 ps, cooled it to 1400 K in 9 ps and then to 100 K, and relaxed it. r²SCAN at 500 eV (PAW, Γ point, dipole correction) then relaxed it for up to 12 steps, towards 0.12 eV/Å. Atoms tagged 0 stayed where the potentials put them, and those tagged 2 moved as one body. The undoped stacks' and crystalline oxides' values were calculated beforehand in the DFT code, with the same PAW files. A threshold shift is the vacuum step of a blank, which is the same stack with a layer of HfO₂, less this stack's.", "check_against_measurements": "This method missed its check: for six elements, differences between mean shifts were 0.32 V off, where 0.25 was allowed and predicting no change gives 0.44. That supports a large change's direction, and not its size. The other quantities are unchecked. No measured shift was compared for Ce. No measured shift was compared for W.", "limits": "There is no silicon channel, gate metal or fixed charge, and the layer was put at the interface by hand. The potentials have no explicit long-range electrostatics. PET-MAD's energies favour large dipoles more than r²SCAN's do, so it probably exaggerates differences between layers. The slab's free faces can set its gap. The melt's height is fixed by an assumed volume for each oxide, which the added thickness mostly repeats.", "note": "This is one small glass. Its step scatters from glass to glass by 0.6 to 1.2 V, depending on the layer, so only the mean of many is a prediction. A state's shares are as the DFT code divides it among the atoms, and another division would give other shares.", "zero_of_the_shifts": "The blank only adds HfO₂ to HfO₂, which should shift nothing, yet its vacuum step lies 0.26 ± 0.05 V from that of the stack with no layer, for an unknown cause. So the zero of these shifts is unsure by about that much, and those from the blank were mostly more negative than the measured ones.", "threshold_shift_of_all_cells_V": {"mean": -0.38, "standard_error": 0.066, "cells": 123, "mean_from_the_stack_with_no_layer": -0.108}, "r2SCAN": {"vacuum_step_hafnia_less_silica_eV": -1.45, "slab_gap_eV": 1.563, "highest_filled_state_shares": {"Si": 0.0, "O": 0.97, "Hf": 0.0, "W": 0.02, "Ce": 0.0}, "lowest_empty_state_shares": {"Si": 0.0, "O": 0.03, "Hf": 0.0, "W": 0.0, "Ce": 0.97}, "threshold_shift_V": -0.328, "largest_force_left_eV_per_angstrom": 0.851, "dopants": {"Ce": {"effective_coordination_number": 4.72, "oxygen_bond_angstrom": 2.216, "share_of_its_oxygens_on_Si": 0.0, "share_of_its_oxygens_on_Hf": 0.5}, "W": {"effective_coordination_number": 4.57, "oxygen_bond_angstrom": 1.839, "share_of_its_oxygens_on_Si": 0.15, "share_of_its_oxygens_on_Hf": 0.41}}, "Si_O_Si_bridges": 46, "oxygens_on_one_Si": 4, "O_O_bonds": 0}, "structure_from_the_learned_potentials": {"cell_angstrom": [10.5, 10.5, 31.0], "elements": "Si O O Si O O O O O O O O O O Si O O O O Si O Si O Si O O O Si O O Si O Si Si O O O O O Si O O Si Si Si Si Si O O O O O O Si Si O O O Si Si Si Si O O O O O O Si Si O O O O O Hf O O Hf Hf O O O Hf Hf O Hf O Hf O O Hf O O O O O O O O O O Hf Hf O Hf O Hf Hf Hf O O Hf O O O O O O O O Hf O O O O O O Hf O O Hf O Hf Hf O Hf O Hf Hf Hf O O O W O O O O W Ce O O O O O O O W W O O O O O W O O O W O Ce O O", "tags": "011000001100101101111111010100100110011011101011111001101100001100000110122221121212221222111222221221211121111121112211121121211222111122212122111111111111111111111111111111", "positions_angstrom": [[5.218, 5.362, 8.19], [0.532, 6.598, 11.404], [7.913, 3.769, 9.399], [4.324, 3.213, 6.301], [1.137, 1.319, 6.116], [6.629, 0.207, 6.319], [0.399, 10.289, 8.271], [4.559, 6.758, 7.631], [1.912, 5.34, 9.427], [2.662, 1.112, 12.635], [2.836, 3.386, 5.659], [2.194, 7.564, 6.847], [1.23, 8.168, 9.666], [7.838, 1.337, 8.436], [1.47, 3.732, 9.407], [8.824, 6.063, 10.216], [4.456, 1.588, 6.43], [9.334, 8.657, 10.264], [5.402, 6.949, 12.191], [9.218, 1.367, 12.19], [5.316, 5.658, 9.788], [4.565, 9.646, 9.57], [4.041, 0.043, 10.771], [6.343, 2.257, 12.263], [0.028, 6.51, 5.698], [9.245, 10.306, 12.611], [10.154, 7.907, 7.852], [9.536, 7.215, 11.122], [5.563, 3.87, 5.425], [4.366, 4.037, 7.723], [1.716, 2.377, 12.179], [4.326, 9.26, 6.478], [7.028, 4.199, 6.126], [9.154, 4.788, 9.257], [8.885, 7.63, 12.532], [3.38, 8.829, 8.843], [7.637, 2.713, 6.335], [5.455, 8.365, 10.08], [5.32, 1.146, 12.824], [1.472, 2.885, 6.395], [3.231, 6.974, 10.864], [6.798, 9.207, 12.526], [5.544, 8.323, 13.056], [0.607, 7.782, 6.528], [1.735, 6.757, 10.301], [0.201, 0.11, 6.649], [8.327, 9.068, 13.074], [3.86, 1.79, 17.882], [0.168, 1.986, 12.509], [7.87, 2.052, 12.839], [4.231, 9.301, 13.056], [1.792, 2.91, 7.987], [9.182, 0.542, 6.338], [4.839, 6.951, 10.673], [7.805, 2.199, 9.769], [9.522, 5.233, 7.748], [6.448, 2.093, 10.648], [2.023, 2.783, 10.613], [10.381, 8.952, 9.084], [7.81, 1.194, 6.834], [5.103, 0.162, 6.871], [3.623, 8.076, 7.417], [10.39, 3.862, 9.724], [9.026, 1.542, 10.595], [5.194, 0.178, 8.479], [0.514, 9.245, 5.814], [6.644, 5.122, 7.422], [0.252, 3.848, 5.922], [9.777, 5.136, 6.161], [4.033, 0.287, 12.365], [2.035, 3.712, 13.015], [8.309, 4.967, 5.439], [0.303, 4.514, 21.886], [5.458, 8.449, 23.751], [5.459, 5.73, 23.566], [1.961, 6.985, 25.148], [1.96, 5.731, 23.566], [1.176, 3.112, 15.539], [9.226, 5.657, 21.418], [5.456, 1.729, 25.14], [7.253, 2.016, 21.747], [3.706, 0.436, 25.504], [5.747, 1.83, 19.663], [7.207, 9.567, 24.037], [0.208, 4.322, 24.054], [1.955, 3.204, 23.758], [3.64, 8.34, 20.104], [7.204, 2.876, 25.574], [8.955, 1.729, 25.142], [8.958, 3.208, 23.761], [9.054, 4.146, 16.47], [3.744, 2.975, 19.514], [3.78, 9.748, 21.875], [7.207, 8.131, 25.57], [1.951, 0.481, 23.553], [8.962, 5.736, 23.572], [8.954, 0.482, 23.553], [1.96, 8.451, 23.75], [3.539, 7.072, 18.293], [0.206, 2.876, 25.575], [5.456, 0.478, 23.552], [3.63, 7.062, 21.652], [3.708, 4.319, 24.046], [1.934, 0.721, 21.311], [7.185, 4.959, 18.063], [5.238, 5.71, 21.49], [3.709, 8.133, 25.569], [1.958, 5.794, 21.502], [7.197, 3.24, 20.223], [0.012, 2.737, 19.33], [7.24, 4.865, 21.764], [3.678, 4.537, 21.994], [5.459, 6.983, 25.149], [9.238, 6.918, 19.801], [5.499, 6.972, 19.942], [0.048, 1.726, 21.184], [7.204, 0.435, 25.509], [3.711, 5.688, 25.521], [1.955, 9.626, 20.042], [8.989, 9.715, 20.002], [8.563, 1.603, 19.499], [3.709, 9.568, 24.033], [5.438, 4.33, 19.975], [4.37, 2.837, 15.01], [7.209, 5.688, 25.527], [2.491, 4.719, 19.846], [8.959, 8.454, 23.759], [0.155, 9.796, 21.911], [8.803, 0.621, 21.498], [5.458, 3.203, 23.755], [0.216, 5.689, 25.53], [1.954, 1.729, 25.141], [7.838, 10.014, 17.318], [5.411, 0.477, 21.356], [5.326, 5.916, 18.179], [7.09, 3.871, 14.62], [0.21, 9.57, 24.035], [0.203, 0.434, 25.51], [8.961, 6.986, 25.155], [0.198, 8.421, 20.338], [7.208, 4.322, 24.052], [5.622, 3.684, 12.647], [3.706, 2.877, 25.57], [0.213, 8.132, 25.568], [1.71, 4.512, 14.726], [0.852, 6.843, 17.494], [0.316, 5.49, 14.522], [3.68, 5.318, 14.126], [6.905, 2.304, 17.044], [5.076, 4.244, 14.385], [5.425, 0.58, 17.752], [8.283, 7.386, 16.572], [5.949, 7.709, 14.526], [7.129, 9.907, 21.906], [10.274, 1.4, 17.753], [8.211, 9.073, 14.677], [1.723, 7.064, 19.852], [0.641, 4.461, 18.302], [9.258, 10.489, 18.29], [2.184, 5.7, 18.12], [5.86, 7.646, 17.187], [3.739, 1.757, 21.283], [1.886, 2.083, 19.644], [5.82, 9.991, 15.882], [9.042, 4.144, 19.947], [6.882, 8.492, 15.945], [5.684, 5.068, 16.087], [4.991, 9.812, 19.604], [0.212, 7.062, 21.843], [7.307, 3.9, 16.414], [3.877, 4.53, 17.995], [9.433, 6.025, 17.741], [10.424, 9.188, 18.131], [2.392, 5.364, 16.321]]}, "structure_after_r2SCAN": {"cell_angstrom": [10.5, 10.5, 31.0], "elements": "Si O O Si O O O O O O O O O O Si O O O O Si O Si O Si O O O Si O O Si O Si Si O O O O O Si O O Si Si Si Si Si O O O O O O Si Si O O O Si Si Si Si O O O O O O Si Si O O O O O Hf O O Hf Hf O O O Hf Hf O Hf O Hf O O Hf O O O O O O O O O O Hf Hf O Hf O Hf Hf Hf O O Hf O O O O O O O O Hf O O O O O O Hf O O Hf O Hf Hf O Hf O Hf Hf Hf O O O W O O O O W Ce O O O O O O O W W O O O O O W O O O W O Ce O O", "tags": "011000001100101101111111010100100110011011101011111001101100001100000110122221121212221222111222221221211121111121112211121121211222111122212122111111111111111111111111111111", "positions_angstrom": [[5.218, 5.362, 8.19], [0.563, 6.574, 11.381], [7.982, 3.724, 9.391], [4.324, 3.213, 6.301], [1.137, 1.319, 6.116], [6.629, 0.207, 6.319], [0.399, 10.289, 8.271], [4.559, 6.758, 7.631], [1.96, 5.365, 9.397], [2.795, 1.134, 12.631], [2.836, 3.386, 5.659], [2.194, 7.564, 6.847], [1.239, 8.178, 9.669], [7.838, 1.337, 8.436], [1.525, 3.756, 9.402], [8.841, 6.034, 10.213], [4.456, 1.588, 6.43], [9.336, 8.628, 10.258], [5.437, 6.968, 12.214], [9.401, 1.26, 12.183], [5.319, 5.648, 9.795], [4.59, 9.627, 9.561], [4.148, 0.042, 10.78], [6.575, 2.165, 12.454], [0.028, 6.51, 5.698], [9.439, 10.19, 12.579], [10.154, 7.907, 7.852], [9.566, 7.181, 11.105], [5.563, 3.87, 5.425], [4.366, 4.037, 7.723], [1.865, 2.409, 12.188], [4.326, 9.26, 6.478], [7.028, 4.199, 6.126], [9.195, 4.769, 9.256], [8.927, 7.563, 12.531], [3.38, 8.829, 8.843], [7.637, 2.713, 6.335], [5.481, 8.344, 10.056], [5.428, 1.121, 12.885], [1.472, 2.885, 6.395], [3.256, 6.988, 10.881], [6.892, 9.189, 12.509], [5.621, 8.34, 13.078], [0.607, 7.782, 6.528], [1.768, 6.769, 10.292], [0.201, 0.11, 6.649], [8.423, 9.024, 13.054], [4.294, 2.004, 18.522], [0.324, 1.959, 12.458], [8.093, 1.865, 12.956], [4.308, 9.313, 13.068], [1.792, 2.91, 7.987], [9.182, 0.542, 6.338], [4.866, 6.95, 10.69], [7.873, 2.167, 9.806], [9.522, 5.233, 7.748], [6.597, 2.174, 10.825], [2.126, 2.857, 10.625], [10.381, 8.952, 9.084], [7.81, 1.194, 6.834], [5.103, 0.162, 6.871], [3.623, 8.076, 7.417], [10.448, 3.874, 9.739], [9.1, 1.465, 10.602], [5.194, 0.178, 8.479], [0.514, 9.245, 5.814], [6.644, 5.122, 7.422], [0.252, 3.848, 5.922], [9.777, 5.136, 6.161], [4.144, 0.286, 12.369], [2.236, 3.696, 13.084], [8.309, 4.967, 5.439], [0.775, 4.716, 22.294], [5.923, 8.614, 24.232], [5.924, 5.895, 24.048], [2.426, 7.149, 25.629], [2.426, 5.896, 24.048], [1.017, 2.993, 15.423], [9.674, 5.869, 21.884], [5.921, 1.894, 25.621], [7.685, 2.201, 22.267], [4.171, 0.601, 25.986], [6.157, 2.031, 20.254], [7.672, 9.732, 24.518], [0.674, 4.487, 24.535], [2.42, 3.369, 24.239], [4.075, 8.577, 20.638], [7.67, 3.041, 26.055], [9.42, 1.894, 25.624], [9.423, 3.372, 24.242], [9.635, 4.78, 16.918], [4.225, 3.252, 20.191], [4.262, 9.885, 22.336], [7.672, 8.296, 26.052], [2.416, 0.646, 24.034], [9.427, 5.9, 24.054], [9.42, 0.647, 24.035], [2.425, 8.616, 24.231], [3.838, 7.122, 18.642], [0.671, 3.041, 26.057], [5.921, 0.643, 24.034], [4.138, 7.253, 22.199], [4.173, 4.484, 24.528], [2.369, 0.984, 21.848], [7.705, 5.744, 18.297], [5.705, 5.926, 21.943], [4.175, 8.298, 26.05], [2.434, 6.054, 21.958], [7.65, 3.409, 20.695], [0.448, 3.049, 20.023], [7.679, 5.09, 22.266], [4.188, 4.689, 22.414], [5.924, 7.148, 25.63], [9.75, 7.168, 20.267], [5.834, 7.234, 20.352], [0.499, 1.957, 21.818], [7.67, 0.599, 25.99], [4.176, 5.852, 26.003], [2.363, 10.001, 20.505], [9.502, 9.979, 20.492], [9.084, 1.856, 20.12], [4.174, 9.732, 24.514], [5.969, 4.613, 20.342], [5.185, 2.408, 15.799], [7.674, 5.853, 26.008], [3.057, 5.055, 20.266], [9.424, 8.619, 24.24], [0.626, 10.001, 22.433], [9.24, 0.837, 22.014], [5.924, 3.368, 24.236], [0.681, 5.853, 26.011], [2.42, 1.894, 25.622], [8.283, 10.766, 17.881], [5.873, 0.647, 21.836], [5.656, 6.175, 18.591], [7.652, 3.521, 15.398], [0.675, 9.734, 24.516], [0.668, 0.599, 25.991], [9.426, 7.151, 25.636], [0.683, 8.674, 20.886], [7.673, 4.486, 24.533], [6.121, 3.543, 13.231], [4.171, 3.042, 26.052], [0.678, 8.297, 26.05], [1.949, 4.334, 14.882], [1.477, 7.013, 17.793], [0.856, 5.627, 14.606], [4.056, 4.645, 14.737], [7.546, 3.036, 18.238], [5.636, 3.861, 15.025], [5.932, 0.971, 18.268], [8.523, 7.976, 16.904], [5.953, 7.856, 14.605], [7.597, 10.07, 22.379], [10.898, 1.671, 18.456], [8.282, 9.043, 14.655], [2.273, 7.507, 20.514], [1.026, 4.769, 18.945], [9.753, 10.806, 18.808], [2.597, 5.627, 18.357], [6.003, 7.713, 17.263], [4.216, 1.935, 21.862], [2.354, 2.492, 20.336], [6.314, 10.181, 16.341], [9.41, 4.396, 20.448], [6.994, 8.57, 16.015], [6.208, 5.107, 16.413], [5.431, 10.067, 20.005], [0.636, 7.258, 22.359], [7.934, 4.309, 17.029], [4.367, 4.67, 18.327], [9.887, 6.792, 18.077], [10.656, 9.292, 18.487], [2.496, 4.891, 16.705]]}, "run_times": ["melt and quench of 2 cells with the learned potential PET-MAD, 64 runs (174 atoms): 2,205 to 5,605 s each on 4 vCPUs (AMD EPYC, Intel Xeon).", "r²SCAN relaxation, 128 runs (174 atoms): 479 to 16,549 s each on 16 vCPUs (AMD EPYC, Intel Xeon).", "HSE06 single point, 4 runs (174 atoms): 662 to 1,140 s each on 16 vCPUs (AMD EPYC, Intel Xeon)."]}